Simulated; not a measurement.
{"material": "amorphous Zr₇₅Ti₁₈Si₇", "nominal_atomic_percent": {"Si": 7.0, "Ti": 18.0, "Zr": 75.0}, "how_its_cells_were_made": "The learned potential PET-MAD-S 1.6 cooled 6 melts of about 100 atoms (starting temperature 2200 to 2500 K) at 25 to 76 K/ps, with its pressure corrected to DFT's, to 45% of their starting temperature, and then to 300 K in a few ps. VASP, in r²SCAN at one k-point, without spin, then relaxed each glass's atoms and volume at 0 K. So fast a quench leaves more disorder than a real glass has, and the composition may really crystallise or unmix.", "cell": "Number 2 of 6. One cell's values scatter about the glass's.", "atoms_in_the_cell": {"Si": 7, "Ti": 18, "Zr": 75}, "structure": {"method": "A learned potential's quench, relaxed in r²SCAN by VASP.", "cubic_cell_side_angstrom": 12.897, "positions_angstrom": {"Si": [[12.35, 3.07, 1.62], [5.58, 5.51, 2.72], [1.74, 6.03, 12.53], [9.33, 6.46, 11.49], [9.01, 8.74, 4.95], [3.38, 0.63, 4.69], [12.37, 8.77, 1.57]], "Ti": [[6.12, 2.57, 10.77], [3.53, 1.48, 9.19], [9.91, 3.29, 7.01], [9.68, 1.48, 4.78], [0.79, 11.0, 2.16], [4.84, 1.85, 6.44], [1.59, 3.57, 8.96], [7.21, 6.91, 4.35], [9.41, 2.18, 1.84], [3.01, 0.28, 2.23], [1.11, 12.49, 4.47], [1.18, 7.06, 7.01], [3.57, 6.22, 8.54], [11.65, 12.32, 5.63], [5.82, 0.48, 8.99], [10.94, 4.73, 10.39], [7.44, 2.1, 7.39], [7.83, 4.38, 5.91]], "Zr": [[2.87, 9.08, 8.1], [1.43, 2.68, 3.75], [3.26, 10.62, 3.93], [12.13, 5.0, 7.62], [0.41, 10.19, 12.09], [8.07, 0.65, 12.15], [5.28, 4.95, 5.42], [2.39, 3.4, 0.99], [1.0, 6.29, 9.81], [2.16, 8.37, 1.16], [3.38, 4.24, 11.01], [8.84, 11.46, 5.28], [10.38, 9.53, 10.81], [3.61, 7.64, 5.64], [6.09, 9.5, 5.54], [2.89, 5.64, 3.42], [3.08, 8.28, 11.03], [8.72, 12.43, 2.43], [8.39, 4.95, 9.03], [7.58, 8.4, 10.61], [4.86, 8.14, 2.9], [7.75, 9.42, 2.67], [4.47, 2.84, 3.29], [5.45, 11.24, 1.52], [10.77, 4.01, 3.89], [5.74, 3.87, 0.45], [12.27, 2.31, 5.89], [7.96, 4.35, 2.93], [0.94, 10.14, 6.17], [2.61, 4.37, 6.35], [1.88, 1.44, 6.84], [11.69, 0.66, 2.98], [0.07, 9.16, 9.11], [0.18, 3.94, 11.84], [11.91, 2.17, 9.05], [6.36, 6.83, 7.67], [5.79, 12.42, 4.08], [8.28, 9.06, 7.65], [12.17, 7.12, 12.11], [0.96, 8.34, 3.87], [10.79, 10.46, 7.72], [8.02, 10.69, 12.67], [9.81, 8.59, 0.54], [10.31, 7.15, 3.08], [8.2, 11.54, 9.66], [6.26, 1.2, 1.48], [7.06, 1.98, 4.47], [10.56, 7.24, 8.97], [5.23, 3.95, 8.46], [5.53, 11.73, 11.31], [10.93, 11.69, 0.5], [3.76, 11.9, 6.95], [2.92, 11.23, 0.04], [1.12, 1.14, 10.74], [0.34, 12.24, 8.18], [2.73, 11.49, 9.95], [11.53, 8.09, 5.91], [10.38, 4.98, 0.82], [7.42, 6.69, 0.96], [4.26, 6.33, 0.43], [0.16, 5.5, 4.86], [0.7, 0.55, 0.61], [5.97, 5.92, 10.85], [11.03, 10.26, 3.52], [3.85, 1.2, 12.23], [9.43, 6.28, 6.28], [8.85, 1.95, 9.77], [8.47, 3.76, 12.16], [0.2, 5.78, 1.94], [5.42, 8.94, 12.8], [5.53, 9.69, 8.85], [9.87, 0.36, 7.59], [6.73, 12.13, 6.93], [11.33, 12.34, 10.5], [11.0, 1.84, 12.3]]}}, "density": {"method": "The volume that VASP's r²SCAN gave after the learned potential's quench.", "known_error": "Against 31 measured amorphous metals it was 3% high on average, and its root-mean-square error in a change was 9%.", "g_per_cm3": 6.11}, "resistivity": {"method": "Calculated by the Kubo–Greenwood formula, in r²SCAN without spin, by our plane-wave PAW DFT code, at 500 eV on a shifted 3×3×3 mesh. The formula's delta function is broadened to a half-width of 0.1 eV at 1/e of its height. The conductivity is averaged over the axes. The structure is VASP's relaxed one, with no thermal motion, so the temperature enters only by the Fermi function. Spin–orbit coupling, localisation beyond the cell, and a real sample's impurities, voids and surfaces are left out.", "known_error": "It narrowly missed our bar on 93 measured amorphous metals with under 40% of Mn, Fe and Co. It was about 10% low on average, and the root-mean-square error of the logarithm was 26% (32% among films), against 53% for one constant. By a split made afterwards, the 71 that are based on transition metals give 21% against 28%, with 83% of clearly different pairs in the right order, where our bar is 85%. All ten that measure over 300 µΩ cm came out at 0.4 to 0.7 of that. Only one of the 93 held nitrogen, and none was a boride or phosphide of an early transition metal.", "cautions": ["Some of these results are doubtful; see the notes after them."], "at_300_k_microohm_cm": 165.0, "at_other_broadenings_microohm_cm": {"0.05 eV": 171.0, "0.2 eV": 158.0, "0.4 eV": 149.0}, "notes_on_the_results": {"cautions": ["In this cell, Bragg reflections are stronger than in most of our glasses, and such partial order can lower the resistivity.", "In this cell, the program found no broadening at which the conductivity is level at 300 K.", "Among the checked alloys that were calculated at 100 to 200 µΩ cm, one constant did as well as this method (22%), so a small difference from another such alloy may not be real."]}}, "density_of_states": {"method": "Our sums over the same levels, in r²SCAN without spin, by our plane-wave PAW DFT code, each broadened by exp(−x²/s²) with s = 0.15 eV, and counting both spins.", "known_error": "It wasn't checked against measurements. A measured Sommerfeld coefficient is larger than the bare one, by the electrons' coupling to vibrations and spins.", "at_the_fermi_level_per_ev_and_atom": 1.1}, "run_times": ["r²SCAN ground state and Kubo–Greenwood sums in our DFT code (100 atoms): 373 s on 16 vCPUs (AMD EPYC)."]}